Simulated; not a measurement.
{"formula": "Rb3PdH5", "space_group": "P4/mbm", "property": "Seebeck coefficient against doping and temperature", "of": {"carriers": "electrons"}, "method": {"name": "Boltzmann equation at a constant relaxation time, on HSE06's bands with spin–orbit coupling, as our own script fitted them to its levels and r²SCAN's", "program": "The DFT code and BoltzTraP2 26.3.1", "known_error": "In our only tests with gaps over 1 eV in r²SCAN, on three oxides and TiCoSb, whose gaps reach 2.2 eV, it fell short of all 14 measured coefficients, typically by a third."}, "notes": ["BoltzTraP2 interpolated the bands from 103 k-points that symmetry leaves distinct, and misses further points near the edges by about 2 meV.", "Each mass is that of one parabolic band with as many electrons and the same conductivity or Seebeck coefficient.", "The values without an axis are for grains of all orientations side by side.", "While one sign of carrier conducts, the coefficient depends on how the relaxation time changes with energy, and not on its length. The second set of values has scattering in proportion to the density of states, which in doped crystals missed measurements by more, nearly always falling short, and sometimes had the wrong sign.", "The highest power factor is sought among the dopings of 10¹⁷ to 10²¹ per cm³ that give the coefficient the carriers' own sign, and leave the Fermi level within 0.5 eV of the gap.", "Doping only moves the Fermi level in the static crystal's bands, which is crude at 10²¹ per cm³. Phonon drag and polarons are left out, and whether the crystal can be so doped or so heated isn't calculated.", "The remaining notes are on the crystal's structure and ground state.", "The gap in r²SCAN is typically 20 to 30% too narrow, by our tests."], "structure": {"cell": {"a": 7.727, "c": 6.024}, "sites": [["Rb", "2a", 0, 0, 0], ["Rb", "4h", 0.1841, 0.6841, 0.5], ["Pd", "2d", 0, 0.5, 0], ["H", "2b", 0, 0, 0.5], ["H", "8k", 0.3922, 0.8922, 0.1911]], "relaxed_in": "r²SCAN", "starting_structure": "a measured one, of the deuterated compound, from the Crystallography Open Database"}, "values": {"net_doping_per_cm3": [1e+18, 1e+19, 1e+20, 1e+21], "seebeck_coefficient_microvolt_per_K": {"300 K": [-644, -446, -253, -94], "600 K": [-731, -533, -336, -150], "900 K": [-770, -571, -373, -178]}, "seebeck_coefficient_with_scattering_by_density_of_states_microvolt_per_K": {"300 K": [-577, -380, -191, -51], "600 K": [-675, -477, -281, -108], "900 K": [-728, -530, -333, -147]}, "seebeck_coefficient_by_axis_microvolt_per_K": {"a": {"300 K": [-643, -445, -252, -95], "600 K": [-733, -535, -338, -152], "900 K": [-772, -573, -375, -180]}, "c": {"300 K": [-645, -447, -254, -92], "600 K": [-729, -531, -334, -146], "900 K": [-767, -568, -370, -175]}}, "conductivity_over_relaxation_time_1e18_per_ohm_m_s": {"300 K": [0.025, 0.25, 2.5, 21], "600 K": [0.021, 0.21, 2.0, 18], "900 K": [0.017, 0.17, 1.7, 15]}, "conductivity_over_relaxation_time_by_axis_1e18_per_ohm_m_s": {"a": {"300 K": [0.024, 0.24, 2.3, 19], "600 K": [0.019, 0.19, 1.9, 17], "900 K": [0.016, 0.16, 1.6, 14]}, "c": {"300 K": [0.029, 0.29, 2.9, 24], "600 K": [0.024, 0.23, 2.3, 20], "900 K": [0.019, 0.19, 1.9, 17]}}, "fermi_level_above_the_conduction_band_bottom_eV": {"300 K": [-0.13, -0.07, 0.0, 0.1], "600 K": [-0.32, -0.2, -0.08, 0.07], "900 K": [-0.53, -0.35, -0.17, 0.03]}, "conductivity_mass_in_electron_masses": {"300 K": [1.1, 1.1, 1.1, 1.3], "600 K": [1.4, 1.4, 1.4, 1.6], "900 K": [1.7, 1.7, 1.7, 1.9]}, "seebeck_mass_in_electron_masses": {"300 K": [3.2, 3.2, 3.2, 3.3], "600 K": [3.2, 3.2, 3.2, 3.0], "900 K": [2.8, 2.8, 2.8, 2.6]}, "highest_power_factor_over_relaxation_time_1e10_W_per_m_K2_s": {"300 K": 21, "600 K": 41, "900 K": 48}, "doping_at_that_power_factor_per_cm3": {"300 K": 4e+20, "600 K": 8e+20, "900 K": 9e+20}, "seebeck_coefficient_at_that_power_factor_microvolt_per_K": {"300 K": -142, "600 K": -170, "900 K": -184}, "gap_of_these_bands_eV": 3.79}, "ground_state": {"method": "r²SCAN", "program": "dft", "energy_above_hull_meV_per_atom": 0, "magnetic_order": "none"}, "notes_on_the_results": {"notes": ["The bands are r²SCAN's, corrected by a fit to HSE06's own levels at 48 k-points. Near the edges the fit misses a point that is left out of it by about 12 meV, on average.", "The bands have a gap of 3.79 eV, against a gap of 3.05 eV in r²SCAN with spin–orbit coupling.", "Within 0.3 eV of their bottom, the conduction bands have minima at Z (one valley), at a point near k = (0.33, 0.33, 0) (4 valleys) and at Z (one valley, 0.05 eV higher). Here k is in the reciprocal axes of the conventional cell. Valleys with a barrier of under 15 meV between them count as one."]}, "run_times": {"this_property": ["r²SCAN+SOC single point with band energies, 5 runs (18 atoms, 36 k-points): from 7 s (bands at 6 k-points) to 19 s (bands at 69 k-points) on 16 vCPUs, summing to 65 s.", "Gaussian-process model of a hybrid's correction to the bands, 4 runs: 2 s each on 4 vCPUs (AMD EPYC), summing to 8 s.", "HSE06+SOC single point with band energies, 4 runs (18 atoms, 3×3×3 k-mesh, light settings): from 36 s (bands at 12 k-points) to 63 s (bands at 9 k-points) on 32 vCPUs, summing to 3.3 min.", "BoltzTraP2, band interpolation and Boltzmann transport (18 atoms, 8 bands, 103 irreducible k-points): 5 s on 4 vCPUs (AMD EPYC).", "BoltzTraP2, band interpolation and search for valleys (18 atoms, 8 bands, 103 irreducible k-points): 2 s on 4 vCPUs (AMD EPYC).", "Together these used 2.1 vCPU-hours."]}}